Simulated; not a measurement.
{"formula": "K2Na2Eu4Nb2O13", "space_group": "C2/c", "property": "magnetic ordering temperature, exchange couplings and magnons", "method": {"name": "r²SCAN+U (U = 5.4 eV on Eu) linear response, with a classical Monte Carlo", "program": "The DFT code and UppASD 6.0.2", "known_error": "Our tests had too few crystals with such spins to give its error."}, "notes": ["These values belong to the calculated collinear order, which may well not be the real one, and another order would have others.", "The spins are turned slightly, with all the electrons free to relax, and the energy is mapped on E = −Σ J e·e over pairs of unit vectors, so a positive J favours parallel spins.", "The response is on a k-mesh of 36 points, with 472 empty bands and a smearing of 0.05 eV.", "The Curie–Weiss temperature is much rougher than an ordering temperature, and can have the wrong sign where couplings compete.", "With the same couplings, quantum spins S would have mean-field and Curie–Weiss temperatures (S + 1)/S times as large as these classical ones.", "The model leaves out the spins' dipolar energy, which matters where they order at a few kelvin.", "With a U the couplings and magnons may still be too strong. Classical spins order too low, which can hide that in the temperature.", "An element's sites are numbered as they come in the structure.", "The remaining notes are on the crystal's structure and ground state.", "r²SCAN puts Eu's filled 4f levels too high, which narrows the gap of a compound of divalent Eu or closes it, and its volume can be 5% too small. It also binds trivalent Eu too weakly, by about 0.6 eV for each Eu atom beyond its usual error, in our test against measurement.", "Beside the open 4f shell of trivalent Ce, Eu or Yb, the gap in r²SCAN usually opens at the 4f levels, and was 4 to 8 times too narrow in our tests on five oxides.", "r²SCAN can choose the wrong magnetic order, or give one to a crystal that really has none."], "caution": "Some of these results are doubtful; see the notes after them.", "values": {"curie_temperature_K": null}, "structure": {"cell": {"a": 24.123, "b": 5.656, "c": 11.198, "beta": 116.62}, "sites": [["K", "8f", 0.2495, 0.0493, 0.1334], ["Na", "8f", 0.1584, 0.4648, 0.5234], ["Eu", "8f", 0.0627, 0.0414, 0.9486], ["Eu", "8f", 0.0627, 0.4663, 0.6744], ["Nb", "8f", 0.1513, 0.0318, 0.2824], ["O", "4e", 0, 0.7418, 0.25], ["O", "8f", 0.001, 0.2509, 0.4786], ["O", "8f", 0.1021, 0.23, 0.342], ["O", "8f", 0.1308, 0.1915, 0.6377], ["O", "8f", 0.1319, 0.2737, 0.1415], ["O", "8f", 0.1339, 0.2276, 0.8756], ["O", "8f", 0.2358, 0.0593, 0.3765]], "relaxed_in": "r²SCAN", "starting_structure": "a measured one from the Crystallography Open Database"}, "ground_state": {"method": "r²SCAN", "program": "dft", "energy_above_hull_meV_per_atom": 0, "magnetic_order": "ferromagnetic", "kind_of_order_is_decided_in_this_method": false}, "notes_on_the_results": {"notes": ["None of the figures below is given as a value, since its Eu has the moment of the trivalent ion, whose real orbital moment cancels its spin, so that the real crystal may lack the model's spins on Eu.", "In this calculation it is an insulator. Its spins are Eu1 6.00 and Eu2 6.00 μB, with what they induce around them.", "The chief couplings in meV, each with the first atom's number of such neighbours: Eu1–Eu2 +0.28 (1 at 3.62 Å), +0.01 (1 at 3.76 Å), −0.10 (1 at 3.83 Å), −0.06 (1 at 3.90 Å), −0.37 (1 at 4.23 Å), −0.38 (1 at 4.47 Å); Eu1–Eu1 −0.04 (1 at 3.72 Å); Eu2–Eu2 −0.12 (1 at 3.74 Å).", "All of one atom's couplings add up to: Eu1 −0.74, Eu2 −0.82 meV. The model fades them out between 7 and 14 Å, and each sum is of the faded ones, though the chief couplings are given whole.", "Cooled in UppASD, the model ends in a spiral or canted state, 0.87 meV per spin below this order. In that state the Eu1–Eu2 pairs at 4.23 Å that are parallel in this order have a mean cosine of −1.00, and the Eu1–Eu2 pairs at 4.47 Å that are parallel in this order have a mean cosine of −1.00.", "In a classical Monte Carlo (UppASD) the cooled state orders at 1.2 K, against 3.7 K in mean field. That state isn't the collinear order that was calculated. Couplings from small turns may not hold so far from the calculated order, so they suggest only that turning some spins would lower it. In one direction its order has next to no stiffness, since its layers or chains are hardly coupled or since couplings cancel, and a lone layer or chain of such spins never quite orders. So the Monte Carlo's figure is only an estimate: the temperature at which the order spreads across the finite sample that was simulated, or across one of its layers. Whether and where the real crystal orders would depend on its anisotropy and on quantum fluctuations, which are left out. The Curie–Weiss temperature is −3.0 K for these classical spins.", "In our tests this response put near neighbours' couplings up to about 4 meV too far in favour of the order that it started from. With couplings as weak as these, that can decide whether the order is stable, and raise its temperature and its magnons' energies and speeds.", "The remaining notes are on the crystal's structure and ground state.", "Its Eu has a moment of about 6 μB, which marks it as trivalent, or nearly so. The real trivalent ion has no moment in its ground state, since its orbital moment, which is left out here, cancels its spin. r²SCAN also puts its one empty majority-spin 4f level at or just above the Fermi level, which closes any real gap or makes it far too narrow.", "The magnetic order is undecided, since the lowest states are too close to rank with confidence."]}, "run_times": {"this_property": ["r²SCAN+U single point (46 atoms, 24 k-points, spin-polarised, light settings): 39 s on 16 vCPUs (Intel Xeon).", "r²SCAN+U single point with exchange couplings (46 atoms, 36 k-points, spin-polarised): 54 min on 32 vCPUs (Intel Xeon).", "UppASD, classical Heisenberg Monte Carlo temperature scan with the model's ground state (8 spins and 512 couplings per cell, supercells of some thousands of spins): 31 s on 16 vCPUs (Intel Xeon).", "Together these used 29 vCPU-hours."]}}